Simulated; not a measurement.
{"formula": "LaNiPtAl2", "space_group": "P4/nmm", "property": "electric field gradients and quadrupole couplings", "method": {"name": "r²SCAN", "program": "our DFT code", "known_error": "In our tests on 74 crystals, 83 quadrupole couplings of various elements lay typically 10% from the measured ones, and within 25% four times in five, though small ones can be far off."}, "notes": ["The gradients are for atoms at rest. Vzz is the tensor's principal value of largest size. A coupling is the size of eQVzz/h, for the isotope's tabulated quadrupole moment Q (Stone, IAEA, INDC(NDS)-0833, 2021). A site's number counts its element's sites in the structure's order. The gradients are calculated with harder PAW data than usual, which can change the gradients at elements other than Pt by about a tenth.", "Spin–orbit coupling is left out, which can move the gradients at and beside Pt. In our tests it moved some heavy elements' by next to nothing, and Bi's in Bi₂Se₃ by over half.", "The gradient at Pt is what is left of large parts that cancel. In our repeats of gradients over 0.3 × 10²¹ V/m² that passed our other checks, our DFT code's and VASP's sizes differed by over a quarter at 3 of 36 sites of Pd and 12 of 55 of Pt.", "The gradient at Ni is less sure than the known error says. In our repeats of gradients over 0.3 × 10²¹ V/m² that passed our other checks, our DFT code's and VASP's sizes differed by over a quarter at 17 of 48 sites of Ni and 12 of 44 of Ir, against 4% of all others.", "At La, Ni, Al1 and Al2, a coarser mesh of k-points may change the gradient by up to a quarter, or by 0.04 × 10²¹ V/m² where it is small."], "caution": "Some of these results are doubtful; see the notes after them.", "structure": {"origin_choice": 2, "cell": {"a": 4.337, "c": 9.9}, "sites": [["La", "2c", 0.25, 0.25, 0.2368], ["Ni", "2a", 0.75, 0.25, 0], ["Pt", "2c", 0.25, 0.25, 0.6365], ["Al", "2b", 0.75, 0.25, 0.5], ["Al", "2c", 0.25, 0.25, 0.8923]], "relaxed_in": "r²SCAN", "starting_structure": "a calculated one from the Open Quantum Materials Database"}, "values": {"sites": {"La": {"Vzz_1e21_V_per_m2": 5.37, "asymmetry": 0.0, "isotope": "139La", "quadrupole_coupling_size_MHz": 26.7, "highest_NQR_line_MHz": 5.73}, "Ni": {"Vzz_1e21_V_per_m2": 3.72, "asymmetry": 0.0, "isotope": "61Ni", "quadrupole_coupling_size_MHz": 14.6, "highest_NQR_line_MHz": 7.29}, "Al1": {"Vzz_1e21_V_per_m2": -0.02}, "Al2": {"Vzz_1e21_V_per_m2": -0.59, "asymmetry": 0.0, "isotope": "27Al", "quadrupole_coupling_size_MHz": 2.11, "highest_NQR_line_MHz": 0.632}}}, "ground_state": {"method": "r²SCAN", "program": "our DFT code", "energy_above_hull_meV_per_atom": 59, "magnetic_order": "none"}, "notes_on_the_results": {"notes": ["At Pt, a coarser mesh of k-points changes the gradient by 13%.", "By Löwdin's projections, Pt's d orbitals hold 9.03 electrons, and dxy + dx²−y² − (dxz + dyz)/2 − dz² is 0.00, with z along the axis of Vzz. These counts move charge from anions to cations, so they compare only between sites with like neighbours, and to about 0.03 electron. A positive imbalance makes Vzz more positive, but uneven p orbitals, which aren't counted, often outweigh it.", "At Al1 the asymmetry comes out as 0.00, and 27Al's coupling and highest NQR line as 0.067 and 0.02 MHz. Only Vzz is given as a value, and it shows only that the gradient is near zero, since in a metal so small a one may be mostly the k-mesh's noise."]}, "run_times": {"this_property": ["Our DFT code, r²SCAN single point with electric field gradients (10 atoms, 2,250 k-points, 800 eV cutoff): 66 s on 16 vCPUs (Intel Xeon).", "Our DFT code, r²SCAN single point with electric field gradients (10 atoms, 968 k-points, 800 eV cutoff): 3.3 min on 4 vCPUs (Intel Xeon).", "Our DFT code, r²SCAN single point (10 atoms, 486 k-points): 25 s on 4 vCPUs (Intel Xeon).", "Together these used 33 vCPU-minutes."]}}